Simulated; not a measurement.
{"material": "amorphous SiO₂/largely crystalline HfO₂ with an oxide layer of 75% Ba and 25% B", "family": "dipole layers between amorphous silica and largely crystalline hafnia", "design": {"dopant": "B", "codopant": "Ba", "share": 75}, "added_cations_1e14_per_cm2": {"B": 1.81, "Ba": 5.44}, "method": "Learned potentials made this structure. NEP89 quenched the two films, and PET-MAD relaxed them, and then, with every mass set to 25 u, melted the middle of the stack at 5000 K, held it at 3200 K for 4.5 ps, cooled it to 1400 K in 9 ps and then to 100 K, and relaxed it. r²SCAN at 500 eV (PAW, Γ point, dipole correction) then relaxed it for up to 12 steps, towards 0.12 eV/Å. Atoms tagged 0 stayed where the potentials put them, and those tagged 2 moved as one body. The undoped stacks' and crystalline oxides' values were calculated beforehand in the DFT code, with the same PAW files. A threshold shift is the vacuum step of a blank, which is the same stack with a layer of HfO₂, less this stack's.", "check_against_measurements": "This method missed its check: for six elements, differences between mean shifts were 0.32 V off, where 0.25 was allowed and predicting no change gives 0.44. That supports a large change's direction, and not its size. The other quantities are unchecked. No measured shift was compared for B. No measured shift was compared for Ba.", "limits": "There is no silicon channel, gate metal or fixed charge, and the layer was put at the interface by hand. The potentials have no explicit long-range electrostatics. PET-MAD's energies favour large dipoles more than r²SCAN's do, so it probably exaggerates differences between layers. The slab's free faces can set its gap. The melt's height is fixed by an assumed volume for each oxide, which the added thickness mostly repeats.", "note": "This is one small glass. Its step scatters from glass to glass by 0.6 to 1.2 V, depending on the layer, so only the mean of many is a prediction. A state's shares are as the DFT code divides it among the atoms, and another division would give other shares.", "zero_of_the_shifts": "The blank only adds HfO₂ to HfO₂, which should shift nothing, yet its vacuum step lies 0.26 ± 0.05 V from that of the stack with no layer, for an unknown cause. So the zero of these shifts is unsure by about that much, and those from the blank were mostly more negative than the measured ones.", "threshold_shift_of_all_cells_V": {"mean": -1.201, "standard_error": 0.093, "cells": 127, "mean_from_the_stack_with_no_layer": -0.94}, "r2SCAN": {"vacuum_step_hafnia_less_silica_eV": -1.994, "slab_gap_eV": 3.372, "highest_filled_state_shares": {"O": 0.95, "Si": 0.03, "Hf": 0.0, "Ba": 0.02, "B": 0.0}, "lowest_empty_state_shares": {"O": 0.4, "Si": 0.0, "Hf": 0.6, "Ba": 0.0, "B": 0.0}, "threshold_shift_V": 0.098, "largest_force_left_eV_per_angstrom": 0.131, "dopants": {"B": {"effective_coordination_number": 2.97, "oxygen_bond_angstrom": 1.371, "share_of_its_oxygens_on_Si": 0.33, "share_of_its_oxygens_on_Hf": 0.67}, "Ba": {"effective_coordination_number": 5.98, "oxygen_bond_angstrom": 2.762, "share_of_its_oxygens_on_Si": 0.5, "share_of_its_oxygens_on_Hf": 0.5}}, "Si_O_Si_bridges": 45, "oxygens_on_one_Si": 7, "O_O_bonds": 0}, "structure_from_the_learned_potentials": {"cell_angstrom": [10.5, 10.5, 29.0], "elements": "O O O O Si Si O Si Si Si Si O O Si O O O O Si O O O Si O O O Si Si O Si Si Si Si O O O O Si O O O Si O Si O O O O Si O O O O O O Si Si O Si O O O O O Si O O O O Si O O Hf O O O O O O O O O O O O O O Hf O Hf O Hf O O Hf O O O O O Hf Hf O Hf O O O O O Hf O Hf Hf Hf O Hf O Hf O Hf O O O O O O Hf Hf Hf O Hf O O O Hf Hf Hf O O O O Hf Hf O Ba O O O O B Ba O Ba O Ba O B Ba Ba O O", "tags": "11100110101111110100100100100100010101110111101110000011010011101010010111211112112221122211221212112121222222211222121212121112221211212112111211111111111111111", "positions_angstrom": [[1.58, 3.417, 10.406], [0.906, 6.15, 10.36], [0.341, 6.068, 14.133], [1.158, 9.436, 7.092], [10.282, 9.322, 7.898], [4.659, 7.52, 12.579], [5.475, 1.146, 12.511], [3.871, 9.848, 6.406], [0.604, 2.518, 13.376], [7.702, 5.45, 6.358], [3.607, 0.324, 9.275], [7.679, 8.259, 13.429], [2.252, 5.52, 12.21], [8.068, 8.888, 12.042], [1.02, 8.193, 11.572], [10.136, 1.67, 10.426], [6.388, 6.367, 6.158], [7.938, 1.632, 12.074], [8.786, 3.986, 8.751], [4.925, 8.612, 6.236], [10.275, 4.499, 8.821], [4.45, 1.598, 8.728], [5.206, 7.167, 6.919], [7.047, 1.048, 14.613], [5.641, 7.363, 8.484], [8.546, 9.056, 5.318], [2.116, 6.927, 11.261], [4.771, 2.083, 7.214], [7.656, 3.997, 5.623], [1.132, 4.766, 9.596], [1.164, 9.407, 5.48], [3.706, 4.853, 7.814], [9.131, 0.048, 5.721], [4.735, 5.081, 9.109], [3.899, 6.18, 6.879], [8.316, 3.562, 10.26], [9.299, 10.493, 7.351], [9.024, 2.493, 11.3], [6.927, 9.715, 11.224], [2.881, 5.717, 14.774], [9.624, 7.906, 7.438], [10.145, 8.65, 10.895], [3.097, 7.728, 12.425], [6.785, 1.902, 13.259], [4.404, 10.173, 10.529], [0.422, 7.996, 5.072], [2.153, 0.847, 9.815], [5.435, 6.852, 11.256], [4.783, 6.623, 9.723], [3.931, 3.467, 6.983], [6.352, 2.299, 7.082], [4.395, 0.877, 6.171], [0.125, 0.099, 5.015], [2.744, 9.601, 5.221], [6.731, 3.464, 13.55], [1.245, 1.866, 10.679], [9.46, 7.758, 5.802], [8.781, 7.727, 11.01], [7.792, 2.586, 6.429], [8.871, 6.288, 5.582], [4.998, 6.586, 13.908], [9.898, 3.266, 12.5], [3.247, 7.091, 10.009], [8.246, 1.367, 5.439], [5.476, 10.218, 11.752], [8.867, 2.793, 7.64], [1.453, 1.594, 12.292], [2.251, 5.004, 8.513], [7.91, 5.144, 7.963], [1.678, 5.333, 13.686], [3.472, 9.816, 7.994], [10.454, 9.324, 9.478], [3.993, 0.668, 19.681], [2.956, 9.703, 15.581], [1.523, 9.479, 23.983], [8.144, 9.537, 20.348], [7.11, 7.477, 17.845], [7.611, 0.037, 17.77], [4.201, 4.159, 18.905], [6.765, 5.98, 23.985], [5.713, 8.908, 19.823], [9.489, 7.67, 18.998], [1.837, 7.728, 22.166], [9.581, 9.483, 23.933], [9.577, 5.988, 23.94], [2.085, 0.86, 18.547], [0.452, 5.598, 19.704], [5.618, 0.731, 23.554], [4.368, 4.238, 21.973], [8.21, 5.984, 22.463], [1.999, 7.871, 18.462], [4.142, 7.663, 19.564], [4.368, 0.731, 21.968], [7.093, 4.233, 22.17], [7.343, 7.657, 19.836], [7.092, 0.732, 22.169], [4.439, 7.255, 17.631], [4.324, 5.991, 23.931], [8.024, 2.706, 20.326], [5.686, 6.226, 19.769], [5.622, 4.232, 23.557], [7.502, 0.815, 19.598], [7.092, 7.732, 22.172], [5.825, 4.008, 19.946], [1.841, 0.731, 22.166], [9.62, 0.732, 21.979], [9.579, 2.482, 23.934], [6.766, 9.482, 23.985], [1.838, 4.234, 22.16], [2.956, 9.48, 22.449], [4.324, 9.483, 23.922], [0.74, 1.064, 20.026], [2.409, 9.628, 17.405], [0.375, 0.73, 23.56], [9.619, 4.234, 21.98], [5.617, 7.732, 23.558], [2.868, 2.325, 20.383], [0.376, 4.231, 23.561], [0.375, 9.568, 19.86], [0.373, 7.729, 23.564], [3.106, 9.439, 20.367], [1.522, 5.977, 23.984], [6.789, 4.276, 18.292], [1.522, 2.484, 23.977], [0.442, 9.818, 16.871], [5.691, 1.824, 19.68], [9.336, 4.28, 19.585], [2.958, 5.982, 22.452], [8.208, 9.482, 22.462], [4.325, 2.483, 23.922], [2.172, 4.258, 19.531], [6.766, 2.482, 23.981], [4.292, 10.378, 17.904], [7.341, 6.304, 15.946], [8.21, 2.482, 22.46], [0.779, 7.58, 20.049], [2.957, 2.484, 22.447], [9.53, 1.015, 18.923], [0.447, 3.043, 19.943], [9.62, 7.729, 21.979], [2.826, 6.17, 20.359], [5.816, 5.82, 17.392], [9.468, 9.507, 18.108], [4.367, 7.73, 21.97], [0.882, 9.507, 14.058], [8.164, 5.84, 20.402], [9.522, 9.743, 11.994], [4.873, 5.062, 15.766], [1.874, 4.185, 17.648], [7.874, 7.334, 16.667], [8.01, 5.676, 13.288], [0.164, 1.613, 14.6], [0.39, 6.111, 16.784], [9.405, 4.247, 17.688], [8.732, 2.188, 16.248], [5.116, 9.066, 12.879], [4.256, 5.795, 14.793], [5.818, 9.533, 15.623], [3.198, 2.886, 16.158], [1.583, 3.694, 13.975], [8.862, 8.202, 16.429]]}, "structure_after_r2SCAN": {"cell_angstrom": [10.5, 10.5, 29.0], "elements": "O O O O Si Si O Si Si Si Si O O Si O O O O Si O O O Si O O O Si Si O Si Si Si Si O O O O Si O O O Si O Si O O O O Si O O O O O O Si Si O Si O O O O O Si O O O O Si O O Hf O O O O O O O O O O O O O O Hf O Hf O Hf O O Hf O O O O O Hf Hf O Hf O O O O O Hf O Hf Hf Hf O Hf O Hf O Hf O O O O O O Hf Hf Hf O Hf O O O Hf Hf Hf O O O O Hf Hf O Ba O O O O B Ba O Ba O Ba O B Ba Ba O O", "tags": "11100110101111110100100100100100010101110111101110000011010011101010010111211112112221122211221212112121222222211222121212121112221211212112111211111111111111111", "positions_angstrom": [[1.626, 3.304, 10.311], [0.982, 5.994, 10.539], [1.082, 6.082, 13.902], [1.158, 9.436, 7.092], [10.282, 9.322, 7.898], [4.813, 7.554, 12.503], [5.559, 1.198, 12.319], [3.871, 9.848, 6.406], [0.787, 2.458, 13.28], [7.702, 5.45, 6.358], [3.642, 0.302, 9.254], [7.805, 8.357, 13.349], [2.812, 5.363, 11.945], [8.232, 8.979, 11.973], [1.201, 8.158, 11.464], [10.146, 1.623, 10.389], [6.388, 6.367, 6.158], [8.067, 1.675, 12.197], [8.786, 3.986, 8.751], [4.925, 8.612, 6.236], [10.271, 4.522, 8.866], [4.45, 1.598, 8.728], [5.206, 7.167, 6.919], [6.803, 1.484, 14.625], [5.641, 7.363, 8.484], [8.546, 9.056, 5.318], [2.277, 6.843, 11.243], [4.771, 2.083, 7.214], [7.656, 3.997, 5.623], [1.164, 4.7, 9.615], [1.164, 9.407, 5.48], [3.706, 4.853, 7.814], [9.131, 0.048, 5.721], [4.745, 5.069, 9.095], [3.899, 6.18, 6.879], [8.349, 3.546, 10.278], [9.299, 10.493, 7.351], [9.109, 2.488, 11.305], [7.104, 9.808, 11.132], [3.56, 5.246, 14.493], [9.624, 7.906, 7.438], [10.306, 8.649, 10.876], [3.223, 7.654, 12.474], [6.731, 2.091, 13.116], [4.508, 10.136, 10.443], [0.422, 7.996, 5.072], [2.165, 0.74, 9.763], [5.528, 6.865, 11.169], [4.81, 6.611, 9.69], [3.931, 3.467, 6.983], [6.352, 2.299, 7.082], [4.395, 0.877, 6.171], [0.125, 0.099, 5.015], [2.744, 9.601, 5.221], [6.566, 3.67, 13.101], [1.266, 1.768, 10.6], [9.46, 7.758, 5.802], [8.913, 7.764, 10.983], [7.792, 2.586, 6.429], [8.871, 6.288, 5.582], [5.385, 6.676, 13.779], [10.071, 3.263, 12.437], [3.297, 7.14, 9.954], [8.246, 1.367, 5.439], [5.612, 10.249, 11.619], [8.867, 2.793, 7.64], [1.533, 1.469, 12.187], [2.251, 5.004, 8.513], [7.91, 5.144, 7.963], [2.262, 5.131, 13.433], [3.472, 9.816, 7.994], [10.512, 9.348, 9.462], [4.872, 0.612, 19.304], [3.679, 9.562, 15.259], [2.465, 9.389, 23.611], [9.077, 9.427, 19.984], [8.053, 7.461, 17.439], [8.448, -0.031, 17.439], [5.104, 4.03, 18.614], [7.708, 5.891, 23.614], [6.647, 8.806, 19.469], [10.381, 7.575, 18.616], [2.78, 7.639, 21.794], [10.523, 9.394, 23.561], [10.52, 5.898, 23.568], [2.969, 0.806, 18.204], [1.369, 5.521, 19.355], [6.56, 0.641, 23.182], [5.31, 4.148, 21.601], [9.152, 5.895, 22.092], [2.904, 7.757, 18.112], [5.053, 7.601, 19.183], [5.31, 0.642, 21.596], [8.036, 4.143, 21.798], [8.268, 7.557, 19.442], [8.035, 0.643, 21.798], [5.362, 7.275, 17.243], [5.266, 5.901, 23.559], [8.905, 2.645, 19.949], [6.608, 6.141, 19.298], [6.564, 4.143, 23.186], [8.394, 0.71, 19.273], [8.034, 7.643, 21.8], [6.772, 3.914, 19.542], [2.783, 0.641, 21.794], [10.562, 0.643, 21.608], [10.522, 2.393, 23.563], [7.709, 9.393, 23.614], [2.781, 4.145, 21.788], [3.898, 9.391, 22.078], [5.267, 9.394, 23.551], [1.614, 0.968, 19.662], [3.225, 9.54, 17.091], [1.318, 0.641, 23.189], [10.561, 4.145, 21.609], [6.56, 7.642, 23.186], [3.79, 2.246, 20.033], [1.318, 4.142, 23.189], [1.283, 9.47, 19.465], [1.315, 7.64, 23.192], [4.025, 9.358, 20.002], [2.464, 5.888, 23.612], [7.596, 4.148, 17.798], [2.465, 2.395, 23.605], [1.286, 9.768, 16.572], [6.595, 1.728, 19.291], [10.292, 4.193, 19.257], [3.901, 5.893, 22.08], [9.15, 9.393, 22.09], [5.267, 2.394, 23.55], [3.108, 4.163, 19.162], [7.709, 2.392, 23.61], [5.13, 10.277, 17.552], [8.217, 6.253, 15.542], [9.152, 2.392, 22.088], [1.683, 7.5, 19.69], [3.899, 2.394, 22.076], [10.388, 0.916, 18.614], [1.367, 2.944, 19.595], [10.563, 7.64, 21.608], [3.777, 6.09, 19.993], [6.72, 5.818, 17.026], [10.3, 9.434, 17.744], [5.31, 7.641, 21.598], [1.373, 9.433, 13.91], [9.042, 5.719, 20.028], [9.718, 9.752, 11.98], [5.633, 5.061, 15.512], [2.793, 4.082, 17.307], [8.775, 7.304, 16.228], [8.096, 5.716, 12.863], [0.298, 1.573, 14.488], [1.268, 5.976, 16.462], [10.254, 4.175, 17.37], [8.965, 2.358, 16.056], [5.255, 9.102, 12.729], [4.864, 5.668, 14.568], [6.408, 9.438, 15.37], [4.19, 2.78, 15.713], [1.911, 3.544, 13.745], [9.769, 8.157, 15.981]]}, "run_times": ["melt and quench of 2 cells with the learned potential PET-MAD, 64 runs (161 atoms): 2,412 to 5,776 s each on 4 vCPUs (AMD EPYC, Intel Xeon).", "r²SCAN relaxation, 127 runs (161 atoms): 145 to 1,361 s each on 16 vCPUs (AMD EPYC, Intel Xeon).", "HSE06 single point, 4 runs (161 atoms): 415 to 1,049 s each on 16 vCPUs (AMD EPYC, Intel Xeon)."]}